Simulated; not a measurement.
{"formula": "Bi3VO7", "space_group": "P-1", "property": "Bader charges", "method": {"name": "r²SCAN, with Bader's analysis of the density", "program": "our DFT code", "known_error": "In our tests on over 100 crystals, our DFT code's and VASP's mean charges of an element differed by 0.01 e in the median, and by about 0.3 e at most, in perchlorates, where our DFT code's match a calculation with all the electrons."}, "notes": ["Sites are numbered by element in the order of the structure's list, and are given only where an element's atoms differ by 0.05 e or more.", "A Bader charge is not an oxidation state: in a salt it's usually smaller, and in an alloy it also counts how the atoms share the space.", "Our own script averages the atoms' charges, and gives any maximum of the density on a bond between two like atoms of a non-metal or metalloid to those atoms.", "The values leave out spin–orbit coupling.", "The remaining notes are on the crystal's structure and ground state.", "Another structure of this formula is level with the crystal within the error of learned potentials' estimate, and it wasn't calculated. The estimate rests on a structure that a learned potential relaxed, and DFT didn't.", "With spin–orbit coupling a gap in r²SCAN is usually too narrow, so it needn't be nearer the real one than the gap without."], "caution": "The crystal's structure or ground state is in some doubt; see the notes after the results.", "structure": {"cell": {"a": 5.735, "b": 8.55, "c": 14.206, "alpha": 81.47, "beta": 86.57, "gamma": 88.27}, "sites": [["Bi", "2i", 0.1842, 0.0118, 0.3929], ["Bi", "2i", 0.1896, 0.2445, 0.1292], ["Bi", "2i", 0.248, 0.6114, 0.3097], ["Bi", "2i", 0.257, 0.8641, 0.0445], ["Bi", "2i", 0.2928, 0.7343, 0.6562], ["Bi", "2i", 0.3324, 0.0754, 0.7865], ["V", "2i", 0.2414, 0.4605, 0.8669], ["V", "2i", 0.2605, 0.3115, 0.5488], ["O", "2i", 0.0199, 0.0531, 0.0838], ["O", "2i", -0.0064, 0.8292, 0.7334], ["O", "2i", 0.0136, 0.2346, 0.617], ["O", "2i", 0.0311, 0.4176, 0.7942], ["O", "2i", 0.1389, 0.6215, 0.9189], ["O", "2i", 0.1736, 0.9266, 0.5559], ["O", "2i", 0.2414, 0.5051, 0.5368], ["O", "2i", 0.302, 0.2478, 0.4371], ["O", "2i", 0.3038, 0.2974, 0.9461], ["O", "2i", 0.3223, 0.8178, 0.2139], ["O", "2i", 0.5134, 0.4859, 0.2046], ["O", "2i", 0.5098, 0.117, 0.2714], ["O", "2i", 0.5114, 0.7535, 0.3804], ["O", "2i", 0.4876, 0.9645, 0.915]], "relaxed_in": "r²SCAN", "starting_structure": "a calculated one from the Open Quantum Materials Database"}, "values": {"mean_charges_e": {"Bi": 1.98, "V": 2.24, "O": -1.17}, "charges_of_unlike_sites_e": {"Bi1": 2.03, "Bi2": 1.99, "Bi3": 2.01, "Bi4": 1.99, "Bi5": 1.95, "Bi6": 1.93, "O1": -1.23, "O2": -1.26, "O3": -1.16, "O4": -1.14, "O5": -1.12, "O6": -1.25, "O7": -0.99, "O8": -1.17, "O9": -1.11, "O10": -1.22, "O11": -1.13, "O12": -1.23, "O13": -1.14, "O14": -1.22}, "mean_basin_volumes_Å3": {"Bi": 19.6, "V": 7.5, "O": 15.1}}, "ground_state": {"method": "r²SCAN", "program": "our DFT code", "energy_above_hull_meV_per_atom": 0, "magnetic_order": "none"}, "notes_on_the_results": {"notes": ["The remaining notes are on the crystal's structure and ground state.", "The ground state's band edges weren't searched for again with spin–orbit coupling, so its gap with that may be too wide.", "Without spin–orbit coupling, a wide gap in r²SCAN of an oxide of Bi is typically within about 10% of the measured edge of absorption."]}, "run_times": {"this_property": ["Our DFT code, r²SCAN single point with Bader charges (44 atoms, 72 k-points): 53 s on 16 vCPUs (AMD EPYC)."]}}